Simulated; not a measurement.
{"formula": "YBi12O20", "space_group": "I23", "property": "phonon spectrum", "method": {"name": "harmonic phonons by finite displacements in r²SCAN", "program": "Our DFT code for the forces and phonopy 4.13 for the interpolation, with our own scripts for the force constants and sums", "known_error": "In our tests of r²SCAN, 11 of 136 crystals with a measured structure had an imaginary mode, and in 7 crystals whose lowest mode was at 20i to 73i cm⁻¹, VASP's lay within 9 cm⁻¹ of it."}, "notes": ["The force constants are from frozen waves at 3 distinct wavevectors, on a superlattice that is at least 17 Å across. The softest waves were calculated again with more k-points.", "The electrons are smeared by 0.15 eV, which weakens any anomaly that comes from the Fermi surface.", "The zone's boundary is listed only where a wave doubles the cell.", "In a metal an imaginary mode can depend on the functional: in our test on a compound without moments, one of about 70i cm⁻¹ in r²SCAN was a real 75 in PBEsol.", "The k-points can move a metal's low modes far: in our tests a denser mesh raised one by half in one metal, and made a large imaginary one real in another.", "A negative frequency is an imaginary one.", "The vibrations are calculated without spin–orbit coupling, which can shift them with such heavy atoms."], "caution": "Some of these results are doubtful; see the notes after them.", "structure": {"cell": {"a": 10.213}, "sites": [["Y", "2a", 0, 0, 0], ["Bi", "24f", 0.0043, 0.1742, 0.3176], ["O", "8c", 0.1683, 0.1683, 0.1683], ["O", "8c", 0.3768, 0.3768, 0.3768], ["O", "24f", 0.0144, 0.3653, 0.7458]], "relaxed_in": "r²SCAN", "starting_structure": "a calculated one from the Materials Project"}, "values": {"has_imaginary_modes": true, "most_imaginary_frequency_cm-1": -33, "most_imaginary_at": "N", "highest_frequency_cm-1": 587, "optical_frequencies_at_gamma_cm-1": [-32, -32, -32, 44, 44, 44, 52, 52, 52, 63, 63, 68, 77, 77, 77, 80, 80, 82, 83, 83, 83, 94, 94, 94, 105, 105, 105, 117, 117, 123, 123, 123, 133, 136, 136, 136, 142, 142, 142, 167, 167, 167, 175, 188, 188, 193, 204, 204, 204, 218, 218, 218, 239, 239, 239, 255, 255, 268, 268, 268, 277, 281, 281, 281, 333, 333, 337, 337, 337, 347, 347, 347, 392, 392, 392, 419, 419, 422, 422, 422, 437, 437, 437, 498, 522, 522, 522, 542, 542, 542, 547, 577, 577, 577, 585, 585], "frequencies_at_zone_boundary_cm-1": {"N": [-33, 14, 31, 35, 38, 40, 44, 48, 50, 51, 52, 56, 56, 59, 59, 62, 63, 65, 75, 75, 77, 79, 86, 96, 97, 99, 99, 104, 107, 111, 111, 117, 117, 120, 125, 129, 132, 133, 134, 140, 145, 151, 157, 162, 177, 188, 189, 193, 197, 201, 203, 216, 220, 220, 232, 234, 236, 239, 244, 252, 252, 268, 276, 284, 288, 294, 305, 312, 323, 323, 329, 337, 344, 349, 353, 389, 392, 398, 414, 415, 422, 422, 424, 432, 436, 437, 494, 526, 529, 532, 536, 538, 548, 555, 566, 576, 577, 583, 585], "H": [-31, -31, -31, 39, 39, 39, 42, 42, 42, 51, 51, 59, 59, 59, 66, 66, 66, 81, 81, 81, 83, 83, 85, 99, 99, 99, 100, 100, 100, 106, 110, 110, 115, 115, 115, 129, 129, 129, 129, 149, 149, 154, 154, 154, 167, 167, 167, 170, 199, 199, 199, 212, 212, 212, 241, 241, 255, 255, 255, 279, 279, 279, 288, 309, 309, 309, 322, 322, 322, 322, 322, 332, 332, 332, 339, 393, 393, 393, 407, 407, 407, 427, 427, 432, 432, 432, 494, 525, 525, 525, 536, 536, 536, 569, 569, 580, 580, 580, 587]}, "dispersion_cm-1": {"(ζ, 0, 0)": {"ζ = 0": [-32, -32, -32, 0, 0, 0, 44, 44, 44, 52, 52, 52, 63, 63, 68, 77, 77, 77, 80, 80, 82, 83, 83, 83, 94, 94, 94, 105, 105, 105, 117, 117, 123, 123, 123, 133, "…", 522, 522, 522, 542, 542, 542, 547, 577, 577, 577, 585, 585], "ζ = 5/12*": [-41, -25, 19, 24, 32, 40, 42, 48, 49, 51, 55, 55, 57, 60, 61, "…", 573, 574, 580, 584, 585], "ζ = 1/2*": [-40, -25, 22, 29, 31, 41, 42, 49, 50, 52, 54, 55, 58, 60, 60, "…", 571, 575, 580, 584, 585], "ζ = 1": [-31, -31, -31, 39, 39, 39, 42, 42, 42, 51, 51, 59, 59, 59, 66, 66, 66, 81, 81, 81, 83, 83, 85, 99, 99, 99, 100, 100, 100, 106, 110, 110, 115, 115, 115, 129, "…", 525, 525, 525, 536, 536, 536, 569, 569, 580, 580, 580, 587]}, "(ζ, ζ, 0)": {"ζ = 0": [-32, -32, -32, 0, 0, 0, 44, 44, 44, 52, 52, 52, 63, 63, 68, 77, 77, 77, 80, 80, 82, 83, 83, 83, 94, 94, 94, 105, 105, 105, 117, 117, 123, 123, 123, 133, "…", 522, 522, 522, 542, 542, 542, 547, 577, 577, 577, 585, 585], "ζ = 1/6*": [-37, -23, -20, 13, 19, 25, 43, 44, 45, 52, 53, 55, 60, 61, 66, "…", 574, 577, 578, 585, 585], "ζ = 1/4*": [-36, -15, 5, 22, 28, 35, 41, 44, 46, 52, 54, 56, 59, 59, 62, "…", 572, 577, 578, 584, 585], "ζ = 1/2": [-33, 14, 31, 35, 38, 40, 44, 48, 50, 51, 52, 56, 56, 59, 59, "…", 566, 576, 577, 583, 585]}, "(ζ, ζ, ζ)": {"ζ = 0": [-32, -32, -32, 0, 0, 0, 44, 44, 44, 52, 52, 52, 63, 63, 68, 77, 77, 77, 80, 80, 82, 83, 83, 83, 94, 94, 94, 105, 105, 105, 117, 117, 123, 123, 123, 133, "…", 522, 522, 522, 542, 542, 542, 547, 577, 577, 577, 585, 585], "ζ = 1/12*": [-35, -29, -26, 9, 11, 15, 44, 44, 44, 52, 52, 53, 62, 62, 68, 71, "…", 576, 578, 578, 585, 585], "ζ = 1/2*": [9, 9, 9, 23, 36, 40, 49, 49, 49, 54, 54, 54, 56, 60, 60, 60, 68, 71, 71, 71, 78, 78, 78, 99, 99, 99, 99, 109, 109, 109, 112, "…", 533, 535, 535, 535, 553, 562, 562, 562, 581, 581, 581], "ζ = 1": [-31, -31, -31, 39, 39, 39, 42, 42, 42, 51, 51, 59, 59, 59, 66, 66, 66, 81, 81, 81, 83, 83, 85, 99, 99, 99, 100, 100, 100, 106, 110, 110, 115, 115, 115, 129, "…", 525, 525, 525, 536, 536, 536, 569, 569, 580, 580, 580, 587]}}, "density_of_states": {"bin_width_cm-1": 40, "percent_of_modes": [4, 15, 13, 10, 5, 8, 6, 5, 7, 3, 8, 0, 1, 7, 5], "percent_imaginary": 2.1}, "mean_frequency_cm-1": null, "zero_point_energy_meV_per_atom": null, "vibrational_entropy_J_per_K_mol_atoms": null, "isochoric_heat_capacity_J_per_K_mol_atoms": null}, "ground_state": {"method": "r²SCAN", "program": "our DFT code", "energy_above_hull_meV_per_atom": 60, "magnetic_order": "none"}, "notes_on_the_results": {"notes": ["There are imaginary modes at 3 of the 3 wavevectors that were calculated. The lowest calculated mode is 33i cm⁻¹ at N. It has 50% of its kinetic energy on Bi, 31% on O and 19% on Y. O moves furthest. So the crystal, as calculated, would distort at 0 K, unless zero-point motion prevents it. Heat can make such a structure stable, which harmonic phonons can't show.", "The sums over the modes don't count as values, since they need every mode to be real. With every imaginary mode, which is 2.1% of all, taken as a real one of the same size, the sums over the zone give a mean frequency of 239 cm⁻¹, a zero-point energy of 44.4 meV per atom, and at 298 K an entropy of 31.2 and a heat capacity of 21.6 J/(K·mol of atoms). The lowest gap in the spectrum runs from 353 to 389 cm⁻¹.", "It's calculated as a metal, without LO–TO splitting, so if the real crystal has a gap, the top of each band of modes may be too low.", "The dispersion's lines are in the reciprocal axes of the conventional cell, and run from Γ up to the wave that doubles the primitive cell. A point with * is interpolated, which is least sure for the lowest branches, and can make a real mode imaginary. A mode with * that lies below the lowest calculated one may be the interpolation's own error. Only the lowest and the highest modes are listed, and … stands for the rest.", "The remaining notes are on the crystal's structure and ground state.", "The ground state's Fermi level lies about 0.1 eV below a gap of about 2.4 eV, with 1 hole between them for every 33 atoms. A functional without exact exchange, or a high symmetry, can spread out a carrier that the real crystal traps."]}, "run_times": {"this_property": ["Our DFT code, r²SCAN single point, 156 runs: from 22 s (33 atoms, 128 k-points) to 12 min (66 atoms, 108 k-points) on 16 vCPUs, summing to 10 h.", "phonopy, phonon spectrum and thermal properties from given force constants (33 atoms): 2 s on 4 vCPUs (AMD EPYC).", "phonopy, phonon density of states from given force constants (33 atoms): 2 s on 4 vCPUs (AMD EPYC).", "phonopy, phonon dispersion from given force constants (33 atoms): 2 s on 4 vCPUs (AMD EPYC).", "Together these used 168 vCPU-hours."]}}